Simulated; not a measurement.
{"formula": "HfCo5P2", "space_group": "Immm", "property": "orbital make-up of the electronic states", "method": {"name": "r²SCAN, with Löwdin's projections of the states", "program": "our DFT code", "known_error": "In our tests on 61 crystals, our DFT code and VASP agreed within 0.05 eV on a centre and 1 point on a share nine times in ten, but another choice of orbitals often changes a share by 10 to 60% of itself, and typically moves a centre by 0.1 eV, or by 0.3 for an early metal's d and 0.7 for a metal's p."}, "notes": ["Our DFT code projects the states on free atoms' orbitals, made orthogonal by Löwdin's method, and our own script averages over energy, so counts and shares are approximate.", "A shell's centre is the mean energy of the middle 80% of its filled states, over all its element's atoms, and its marks are the means around their 10% and 90% points. Its count includes its share of the bonds, so a formally empty shell has one too.", "Energies are from the Fermi level, and states are counted down to −12 eV, or −17 for Hf 5d and P 3p. A shell may have gaps between its marks, so its centre is a mean and needn't be a level. Weight in a distant band can pull a mark far out, and the centre too.", "Densities of states are of both spins, and are converged to about 5%, except beside narrow peaks and in dips. Those at the Fermi level are averaged over about 0.1 eV, so beside a steep edge they take in its tail.", "The rest of the states lies in shells that aren't named, such as most elements' outer s, or in no orbital, as between the atoms. Most metals' empty p shells aren't projected on, so their neighbours' counts and shares take in part of that weight.", "These states are calculated without spin–orbit coupling, which would split Hf 5d.", "The remaining notes are on the crystal's structure and ground state.", "r²SCAN puts the magnetic metals Cr, Fe and Co too low in energy beside many of their compounds, so one that has been made can seem unstable, most of all where that element is among its competing phases."], "caution": "The crystal's structure or ground state is in some doubt; see the notes after the results.", "values": {"filled_shells": {"Hf 5d": {"electrons_per_atom": 3.1, "centre_eV": -3.14, "lower_mark_eV": -8.1, "upper_mark_eV": -0.8}, "Co 3d": {"electrons_per_atom": 7.9, "centre_eV": -2.09, "lower_mark_eV": -4.4, "upper_mark_eV": -0.6}, "P 3p": {"electrons_per_atom": 3.7, "centre_eV": -5.8, "lower_mark_eV": -7.5, "upper_mark_eV": -2.8}}, "states_at_the_fermi_level_per_eV_per_atom": 0.5, "mean_states_per_eV_per_atom_in_ranges_from_the_fermi_level": {"−1.5 to 0 eV": 1.41, "−0.3 to 0 eV": 0.83, "0 to 0.3 eV": 0.47, "0 to 1.5 eV": 0.67}, "shares_at_the_fermi_level_percent": {"Co 3d": 85, "Hf 5d": 5, "P 3p": 4, "the rest": 6}, "states_at_the_fermi_level_per_eV_per_atom_of_its_element": {"Hf 5d": 0.21, "Co 3d": 0.69, "P 3p": 0.075}}, "structure": {"cell": {"a": 3.461, "b": 6.281, "c": 8.559}, "sites": [["Hf", "2a", 0, 0, 0], ["Co", "2d", 0.5, 0, 0.5], ["Co", "8l", 0, 0.1948, 0.3541], ["P", "4j", 0.5, 0, 0.2504]], "relaxed_in": "r²SCAN", "starting_structure": "a calculated one from the Alexandria database"}, "ground_state": {"method": "r²SCAN", "program": "our DFT code", "energy_above_hull_meV_per_atom": 128, "magnetic_order": "antiferromagnetic"}, "notes_on_the_results": {"notes": ["Within 1.5 eV of the Fermi level the density of states, per eV and atom and averaged over about 0.1 eV, is highest (1.96) at −1.15 eV. Within 1.5 eV of the Fermi level it is lowest (0.44) at +0.15 eV.", "The remaining notes are on the crystal's structure and ground state.", "DFT often gives a metal weak moments that the real one lacks, so this one's may not be real."]}, "run_times": {"this_property": ["Our DFT code, r²SCAN single point with density of states (16 atoms, 240 k-points, 1,672-point k-mesh for the density of states, spin-polarised): 2.4 min on 16 vCPUs (AMD EPYC)."]}}